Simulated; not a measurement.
{"formula": "Rb2Li14Pb3O14", "space_group": "Immm", "property": "lattice thermal conductivity", "of": {"temperature_K": 300}, "method": {"name": "the phonons' Boltzmann equation with three-phonon, four-phonon and isotope scattering, and wave-like tunnelling between branches, on forces from r²SCAN", "program": "The DFT code, phono3py 4.13 and FourPhonon 1.3, with our own scripts for the force constants", "known_error": "In our test of r²SCAN near 300 K on 7 crystals with such strongly damped phonons, it was typically a factor of 1.4 from the measured value, and mostly too low."}, "notes": ["The crystal is taken as perfectly ordered, and any mixing of its elements on one kind of site, as in a solid solution, would usually lower the conductivity, and greatly if their masses differ widely.", "The conductivity is a mean over directions, for the perfect lattice as it is at 0 K, whether or not that survives to this temperature.", "The force constants were fitted to the forces in 44 randomly displaced supercells, with Born charges found by perturbation theory with r²SCAN.", "The strongest bonds set the cubic forces' share, which says little of a loosely held atom.", "The carriers' medians are weighted by the heat that each mode carries, and that of the free path needn't be the product of the other two. These medians follow whichever modes still carry the heat, so more scattering can raise them.", "Branches are counted from the lowest at each wavevector.", "The phonons' mesh has 150 wavevectors, and a listed mode's share of the heat is that of all its equivalent wavevectors together. The modes nearest Γ also stand for the longer waves that the mesh misses, so their shares, and those of the lowest frequencies, depend on the mesh.", "Tunnelling between branches is in the conductivity, and is left out of the shares of the heat and of the medians.", "Wavevectors q are in the reciprocal axes of the conventional cell.", "The vibrations are calculated without spin–orbit coupling, which can shift them with such heavy atoms.", "The remaining notes are on the crystal's structure and ground state.", "The gap in r²SCAN is typically 20 to 30% too narrow, by our tests."], "caution": "Some of these results are doubtful; see the notes after them.", "structure": {"cell": {"a": 7.27, "b": 7.958, "c": 12.837}, "sites": [["Rb", "4e", 0.2671, 0, 0], ["Li", "4g", 0, 0.3421, 0], ["Li", "8l", 0, 0.3547, 0.2688], ["Li", "16o", 0.2273, 0.344, 0.1345], ["Pb", "2c", 0.5, 0.5, 0], ["Pb", "4i", 0, 0, 0.228], ["O", "4f", 0.2048, 0.5, 0], ["O", "8l", 0, 0.187, 0.3728], ["O", "8l", 0, 0.2184, 0.1289], ["O", "8m", 0.2915, 0, 0.2497]], "relaxed_in": "r²SCAN", "starting_structure": "a calculated one from the Materials Project"}, "values": {"conductivity_W_per_m_K": 2.3, "conductivity_by_axis_W_per_m_K": {"a": 2.4, "b": 2.5, "c": 2.1}, "isotopically_pure_conductivity_W_per_m_K": 2.3, "conductivity_in_100_nm_grains_W_per_m_K": 1.7, "conductivity_by_axis_within_one_100_nm_grain_W_per_m_K": {"a": 1.9, "b": 1.8, "c": 1.5}, "frequency_below_which_heat_is_carried_in_100_nm_grains_cm-1": {"50%": 50, "90%": 281}, "percent_of_heat_by_the_lowest_three_branches_in_100_nm_grains": 57, "lattice_thermal_diffusivity_mm2_per_s": 0.83, "isochoric_heat_capacity_MJ_per_m3_K": 2.81, "heat_carriers": {"median_free_path_nm": 38, "median_speed_km_per_s": 2.6, "median_lifetime_ps": 11, "percent_of_heat_capacity_that_carries_half_the_heat": 0.28}, "frequency_below_which_heat_is_carried_cm-1": {"50%": 42, "90%": 195}, "percent_of_heat_by_frequency_cm-1": {"0 to 50": 60, "50 to 100": 24, "100 to 150": 4, "150 to 200": 2, "200 to 250": 2, "250 to 300": 2, "300 to 350": 2, "over 350": 4}, "percent_of_heat_by_branch": {"1": 21, "2": 31, "3": 17, "4": 6, "5": 1, "6": 2, "7 to 99": 23}, "modes_that_carry_the_most_heat": [{"branch": 3, "at": "q = (0, 1/5, 0)", "equivalent_wavevectors": 2, "frequency_cm-1": 41, "speed_km_per_s": 4.5, "lifetime_ps": 28, "percent_of_heat": 8.3}, {"branch": 2, "at": "q = (0, 0, 1/3)", "equivalent_wavevectors": 2, "frequency_cm-1": 29, "speed_km_per_s": 3.1, "lifetime_ps": 47, "percent_of_heat": 7.0}, {"branch": 2, "at": "q = (1/5, 0, 0)", "equivalent_wavevectors": 2, "frequency_cm-1": 30, "speed_km_per_s": 3.0, "lifetime_ps": 42, "percent_of_heat": 6.2}, {"branch": 1, "at": "q = (0, 1/5, 0)", "equivalent_wavevectors": 2, "frequency_cm-1": 23, "speed_km_per_s": 2.6, "lifetime_ps": 48, "percent_of_heat": 4.9}, {"branch": 1, "at": "q = (1/5, 1/5, 0)", "equivalent_wavevectors": 4, "frequency_cm-1": 37, "speed_km_per_s": 2.8, "lifetime_ps": 23, "percent_of_heat": 4.7}, {"branch": 4, "at": "q = (0, 1/5, 1/3)", "equivalent_wavevectors": 4, "frequency_cm-1": 57, "speed_km_per_s": 4.0, "lifetime_ps": 9.8, "percent_of_heat": 4.1}, {"branch": 1, "at": "q = (0, 1/5, 1/3)", "equivalent_wavevectors": 4, "frequency_cm-1": 35, "speed_km_per_s": 2.7, "lifetime_ps": 20, "percent_of_heat": 3.8}, {"branch": 3, "at": "q = (0, 0, 1/3)", "equivalent_wavevectors": 2, "frequency_cm-1": 44, "speed_km_per_s": 4.8, "lifetime_ps": 11, "percent_of_heat": 3.8}], "heat_capacity_weighted_anharmonic_linewidth_percent_of_frequency": 4.3, "cubic_forces_at_classical_thermal_displacements_percent_of_harmonic": 20, "four_phonon_percent_of_heat_carrying_phonons_scattering": 14, "tunnelling_percent_of_conductivity": 24}, "ground_state": {"method": "r²SCAN", "program": "dft", "energy_above_hull_meV_per_atom": 0, "magnetic_order": "none"}, "notes_on_the_results": {"notes": ["The conductivity would be 17% higher without four-phonon scattering, and unchanged in the relaxation-time approximation.", "Our own correction for the longest sound waves, which phono3py's mesh samples poorly, gives 18% of the conductivity.", "The grains' walls are taken to scatter every phonon. The conductivity in grains includes 0.57 W/(m K) of tunnelling, which was calculated again with the walls' scattering added to the modes' widths. The values by axis within one grain include tunnelling.", "Tunnelling isn't calculated again for the mean values without four-phonon scattering and with one isotope of each element, but is held at 0.57 W/(m K).", "By the fitted force constants, the lowest optical mode at Γ is 49 cm⁻¹, moving the atoms mostly along b, with 94% of its kinetic energy on Rb; and the lowest mode of the waves that double the cell, at q = (1/2, 0, 1/2), is 44 cm⁻¹, moving the atoms mostly along b, with 81% of its kinetic energy on Rb. A mode can be low because its atoms are heavy, so these shares needn't show which atom is held most loosely.", "At 300 K its phonons are strongly damped. Heat then also shifts their frequencies, which is left out, and can change the value by a third or more.", "A separate calculation of its harmonic spectrum, by frozen waves, found no imaginary mode at its own wavevectors."]}, "run_times": {"this_property": ["Drawing of randomly displaced supercells: 3 s on 4 vCPUs (AMD EPYC).", "r²SCAN single point, 48 runs: from 6 s (99 atoms, 4 k-points) to 30 s (165 atoms, 4 k-points) on 16 vCPUs (AMD EPYC), summing to 12 min.", "r²SCAN DFPT permittivity and Born charges with their ground state (33 atoms, 48 k-points, further k-points of its own for the field's response): 19 s on 16 vCPUs (AMD EPYC).", "phono3py and FourPhonon, phonon Boltzmann transport with three-phonon scattering and randomly sampled four-phonon processes, after a fit of force constants to given forces (33 atoms, 150 three-phonon q-points): 7.5 min on 16 vCPUs (Intel Xeon).", "Together these used 5.2 vCPU-hours."]}}